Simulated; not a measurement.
{"formula": "UIrGa", "space_group": "P-62m", "property": "orbital make-up of the electronic states", "method": {"name": "r²SCAN, with Löwdin's projections of the states", "program": "our DFT code", "known_error": "In our tests on 61 crystals, our DFT code and VASP agreed within 0.05 eV on a centre and 1 point on a share nine times in ten, but another choice of orbitals often changes a share by 10 to 60% of itself, and typically moves a centre by 0.1 eV, or by 0.3 for an early metal's d and 0.7 for a metal's p."}, "notes": ["Our DFT code projects the states on free atoms' orbitals, made orthogonal by Löwdin's method, and our own script averages over energy, so counts and shares are approximate.", "A shell's centre is the mean energy of the middle 80% of its filled states, over all its element's atoms, and its marks are the means around their 10% and 90% points. Its count includes its share of the bonds, so a formally empty shell has one too.", "Energies are from the Fermi level, and states are counted down to −12 eV, or −17 for U 6d, Ga 4s and Ga 4p. A shell may have gaps between its marks, so its centre is a mean and needn't be a level. Weight in a distant band can pull a mark far out, and the centre too.", "In reality the 5f states of U are much changed by spin–orbit coupling and by correlation, which are left out, so their figures are only a rough guide.", "Densities of states are of both spins, and are converged to about 5%, except beside narrow peaks and in dips. Those at the Fermi level are averaged over about 0.1 eV, so beside a steep edge they take in its tail.", "The rest of the states lies in shells that aren't named, such as most elements' outer s, or in no orbital, as between the atoms. Most metals' empty p shells aren't projected on, so their neighbours' counts and shares take in part of that weight.", "The d shell of U is wide enough to take in part of the neighbours' states, so its weight in the filled states and at the Fermi level can be too high.", "These states are calculated without spin–orbit coupling, which would split Ir 5d.", "The remaining notes are on the crystal's structure and ground state.", "A partly filled 5f shell has several states in r²SCAN, and a calculation can end in one that is up to 0.1 eV per atom above the lowest, with another gap and another ranking of the magnetic orders. In our tests, r²SCAN's volumes for metals with moments on uranium ran from 4% too small to 7% too large.", "DFT can miss strong correlation in the 5f bands of uranium, so the real states at the Fermi level may be quite different.", "r²SCAN can give a metal moments that are too large, or that the real one lacks, and can choose the wrong order."], "caution": "The crystal's structure or ground state is in some doubt; see the notes after the results.", "values": {"filled_shells": {"U 6d": {"electrons_per_atom": 2.8, "centre_eV": -3.13, "lower_mark_eV": -6.4, "upper_mark_eV": -0.5}, "U 5f": {"electrons_per_atom": 2.9, "centre_eV": -0.96, "lower_mark_eV": -3.2, "upper_mark_eV": -0.3}, "Ir 5d": {"electrons_per_atom": 7.8, "centre_eV": -3.22, "lower_mark_eV": -4.7, "upper_mark_eV": -1.7}, "Ga 4s": {"electrons_per_atom": 1.0, "centre_eV": -6.73, "lower_mark_eV": -9.0, "upper_mark_eV": -2.0}, "Ga 4p": {"electrons_per_atom": 2.0, "centre_eV": -3.07, "lower_mark_eV": -6.3, "upper_mark_eV": -0.5}}, "states_at_the_fermi_level_per_eV_per_atom": 0.53, "mean_states_per_eV_per_atom_in_ranges_from_the_fermi_level": {"−1.5 to 0 eV": 0.99, "−0.3 to 0 eV": 0.64, "0 to 0.3 eV": 0.92, "0 to 1.5 eV": 1.52}, "shares_at_the_fermi_level_percent": {"U 5f": 68, "U 6d": 13, "Ga 4p": 7, "Ir 5d": 6, "Ga 4s": 1, "the rest": 4}, "states_at_the_fermi_level_per_eV_per_atom_of_its_element": {"U 6d": 0.21, "U 5f": 1.07, "Ir 5d": 0.1, "Ga 4s": 0.011, "Ga 4p": 0.12}}, "structure": {"cell": {"a": 7.019, "c": 3.991}, "sites": [["U", "3f", 0.4216, 0, 0], ["Ir", "1a", 0, 0, 0], ["Ir", "2d", "1/3", "2/3", 0.5], ["Ga", "3g", 0.7604, 0, 0.5]], "relaxed_in": "r²SCAN", "starting_structure": "a calculated one from the Open Quantum Materials Database"}, "ground_state": {"method": "r²SCAN", "program": "our DFT code", "energy_above_hull_meV_per_atom": 0, "magnetic_order": "antiferromagnetic"}, "notes_on_the_results": {"notes": ["Within 1.5 eV of the Fermi level the density of states, per eV and atom and averaged over about 0.1 eV, is highest (2.53) at the upper end of that range. Within 1.5 eV of the Fermi level it is lowest (0.42) at the lower end of that range.", "The remaining notes are on the crystal's structure and ground state.", "The ground state's moments on uranium are the spins alone, without the orbital moments that spin–orbit coupling brings. The real moments on uranium, and their order, may be quite different, and in many such metals they vanish.", "In its magnetic order, a distortion shifts atoms by up to 0.02 Å, which is averaged out in the structure that is given."]}, "run_times": {"this_property": ["Our DFT code, r²SCAN single point with density of states (18 atoms, 6×6×6 k-mesh, 11×11×11 k-mesh for the density of states, spin-polarised): 4.1 min on 16 vCPUs (AMD EPYC)."]}}